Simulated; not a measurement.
{"formula": "MnNpF6", "space_group": "Fm-3m", "property": "magnetic ground state among collinear orders", "method": {"name": "r²SCAN+U (U = 1.7 eV on Mn and 1 eV on Np)", "program": "dft", "known_error": "On oxides and halides with a U in our tests, it told rightly whether a magnet has a net moment or is an antiferromagnet in 158 of 184, missed measured ordered moments by 0.3 μB on average, and gave an order to 10 of 11 that really have none."}, "notes": ["The moments are spins alone, and a site's is that within a sphere whose radius is about 0.4 of its atom's shortest bond.", "The values with spin–orbit coupling rest on a further run, with no atom moved and the spins started along c. All the others leave it out. A small change in an actinide's spin doesn't show that the coupling matters little.", "The moments on neptunium are the spins alone, without the orbital moment, which opposes the spin and is usually as large or larger. The real moments on neptunium, and their order, may be quite different, or they may vanish.", "In our tests on five chlorides and bromides, the gap in r²SCAN with a U was up to 1.5 eV too narrow. We have tested no fluoride, whose gap may be several eV too narrow."], "caution": "Some of these results are doubtful; see the notes after them.", "structure": {"cell": {"a": 8.553}, "sites": [["Mn", "4a", 0, 0, 0], ["Np", "4b", 0.5, 0.5, 0.5], ["F", "24e", 0.2454, 0, 0]], "relaxed_in": "r²SCAN+U (U = 1.7 eV on Mn and 1 eV on Np)", "starting_structure": "a calculated one from the Alexandria database"}, "values": {"magnetic_order": "ferromagnetic", "kind_of_order_is_decided_in_this_method": true, "net_moment_μB_per_formula_unit": 8.0, "magnetisation_T": 0.6, "site_moments_μB": {"Mn": 4.24, "Np": 2.65}, "with_spin_orbit": {"sizes_of_spin_moments_μB": {"Mn": 4.24, "Np": 2.52}, "net_spin_moment_μB_per_formula_unit": 7.87}, "without_it_on_the_same_k_points": {"sizes_of_spin_moments_μB": {"Mn": 4.24, "Np": 2.65}, "net_spin_moment_μB_per_formula_unit": 8.0}, "list_of_orders": [{"order": "parallel spins", "energy_meV_per_magnetic_atom": 0}, {"order": "spins opposed in 1/6 of the Mn–Np pairs at 4.28 Å", "energy_meV_per_magnetic_atom": 5.1}, {"order": "spins opposed in 1/3 of the Mn–Np pairs at 4.28 Å", "energy_meV_per_magnetic_atom": 9.7}, {"order": "spins opposed in half of the Mn–Np pairs at 4.28 Å", "energy_meV_per_magnetic_atom": 15.4}, {"order": "Mn opposed to Np (spins opposed in all of the Mn–Np pairs at 4.28 Å)", "energy_meV_per_magnetic_atom": 30}]}, "ground_state": {"method": "r²SCAN+U", "program": "dft", "energy_above_hull_meV_per_atom": 31}, "notes_on_the_results": {"notes": ["By their coarse meshes of k-points, the list's energies can be several meV off.", "The pairs that F bridges at over 140° are Mn–F–Np at 4.28 Å (180°).", "This is the lowest state found from six collinear starts. The list's distances and energies, per Mn or Np atom, are from rougher runs with fewer k-points, on the structure relaxed from parallel spins. With the full k-points, and relaxed only where that promised a gain, the best other state of short period (spins opposed in 1/3 of the pairs at 4.28 Å) lies 9.6 meV per Mn or Np atom higher. An order that turns over less often, as with two layers up and two down, or unevenly, as with one spin in four, lies closer to parallel spins, at +5.0 meV per Mn or Np atom with the full k-points, but isn't counted as the best other state. The list leaves out further states, from +19.8 up.", "The electrons with a U may settle in several states, and this is the lowest that a search found in this cell. A run that starts from free atoms' orbitals, with high parallel spins, ends instead in a metal. That lies 162 meV per atom above the lowest state that a search of the orbitals finds, with both on a starting guess that a learned potential had relaxed and DFT hadn't."]}}